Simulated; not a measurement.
{"formula": "CePaS4", "space_group": "I4_1/amd", "property": "refractive index and optical absorption", "method": {"name": "r²SCAN by independent particles, moved to HSE06's gap, without excitons, local fields, phonons or spin–orbit coupling", "program": "dft"}, "notes": ["Optical spectrum by independent particles, in the DFT code with r²SCAN, without excitons, local fields, phonons or spin–orbit coupling. Every transition is moved up by 1.63 eV, which makes the least direct gap 1.76 eV, as in HSE06. That is also its band gap.", "The remaining notes are on the crystal's structure and ground state.", "Few compounds of Pa have been made, so a missing competing phase is likelier than usual.", "r²SCAN leaves the 4f electron of trivalent Ce at the Fermi level, which can make an insulator a metal. A partly filled 4f shell has several states in r²SCAN, and a calculation can end in one that is up to 0.1 eV per atom above the lowest.", "Spin–orbit coupling, which is left out, splits the 5f bands of protactinium, and may change the band gap markedly.", "Beside the open 4f shell of trivalent Ce, Eu or Yb, the gap in r²SCAN usually opens at the 4f levels, and was 4 to 8 times too narrow in our tests on five oxides.", "r²SCAN can choose the wrong magnetic order, or give one to a crystal that really has none."], "caution": "Some of these results are doubtful; see the notes after them.", "values": {"refractive_index_at_589_nm": null, "onset_of_direct_absorption_at_1_per_μm_eV": null}, "structure": {"origin_choice": 2, "cell": {"a": 6.599, "c": 13.05}, "sites": [["Ce", "4a", 0, 0.75, 0.125], ["Pa", "4b", 0, 0.25, 0.375], ["S", "16f", 0.2651, 0, 0]], "relaxed_in": "r²SCAN", "starting_structure": "a guess, made by putting other elements into another crystal's structure, and relaxing or resizing it with learned potentials"}, "ground_state": {"method": "r²SCAN", "program": "dft", "energy_above_hull_meV_per_atom": 0, "magnetic_order": "antiferromagnetic", "kind_of_order_is_decided_in_this_method": false}, "notes_on_the_results": {"notes": ["The unshifted direct gap is under 0.15 eV. The dipoles grow as one over that gap, and a shift doesn't shrink them, so the absorption near the edge can be far too high. So none of the figures in these notes is given as a value.", "The transition across r²SCAN's least direct gap is forbidden or nearly so: its Kane energy 2|p|²/m is under 0.01 eV. The first one at that point whose mean Kane energy is 1 eV or more lies 1.99 eV higher. But absorption is strong just above that gap, from transitions at other k-points, so this one doesn't describe the edge, which is given no Kane energy.", "Averaged over polarisations, absorption reaches 1 per μm (10⁴ cm⁻¹) at 1.77 eV, which is 0.01 eV above the band gap of 1.76 eV, and 10 per μm at 1.84 eV. At 589 nm (2.10 eV) it is 22 per μm.", "The polarisations' onsets lie close together: their spread, from where one reaches 1 per μm to where all do, is 0.02 eV.", "Up to 9 eV, the mean ε₂, smoothed by 0.1 eV, has peaks of 8.4 at 2.0 eV, 12 at 4.1 eV, 7.0 at 5.1 eV and 9.7 at 7.8 eV.", "With the ions held, the mean permittivity is 8.25 in the static limit, for a long-wave index of 2.87 and a birefringence of 0.168. At 589 nm the mean refractive index is 2.10 (2.30 across c and 1.71 along c), with a birefringence of 0.687. That photon's energy lies above the direct gap, so the index there is the real part of a complex one, and can change fast with the wavelength. The mean index doesn't rise from 656 nm to 486, where it is 4.20 and 2.54, so it has no Abbe number.", "Sunlight (AM1.5G) offers 20.7 mA/cm² above the band gap of 1.76 eV, of which a film 500 nm thick on a mirror, with no reflection at its front, absorbs 19.6. With only the radiative loss of a perfect absorber with that gap, the film's efficiency would be 26.4%.", "The shift exceeds the gap that it corrects, so the strength of the absorption near the edge is uncertain. In a magnet one shift for all transitions is crude, and those within an ion's own shell, which colour many such crystals, are missing. Its magnetic order, with its orbitals, has less symmetry than the given structure, and so adds to any difference between polarisations. Domains, or warmth, would average that part out. With Pa, spin–orbit coupling could lower the edge by anything from almost nothing to about 1.2 eV, and no value from this spectrum is corrected for that. If p, d or f levels of Pa form a band edge, spin–orbit coupling mixes them, which can brighten a weak or forbidden transition, though not one that parity forbids. r²SCAN misplaces the f levels of Ce and Pa, so the transitions from or to them are unreliable.", "The order of its spins splits polarisations that the given structure makes alike, so the spread of the onsets is unsure, and the birefringence may owe something to that order.", "The remaining notes are on the crystal's structure and ground state.", "The magnetic order is undecided, since the states that were compared may fill their orbitals differently."], "on_the_method": {"known_error": "Our tests don't cover a spectrum that fails its checks."}}, "run_times": {"this_property": ["HSE06 single point with band energies (24 atoms, 15 k-points, bands at 7 k-points, spin-polarised): 38 min on 16 vCPUs (AMD EPYC).", "HSE06 single point with band energies (24 atoms, 15 k-points, bands at 7 k-points, spin-polarised): 30 min on 32 vCPUs (Intel Xeon).", "PBEsol+U single point, with its SCF unconverged (24 atoms, 9 k-points, spin-polarised): 17 min on 4 vCPUs (Intel Xeon).", "PBEsol+U single point, 2 runs (24 atoms, 9 k-points, spin-polarised): 46 s to 2.8 min each on 4 vCPUs (Intel Xeon).", "PBEsol+U search for the lowest filling of the orbitals (24 atoms, 9 k-points, spin-polarised, light settings): 4.2 min on 4 vCPUs (Intel Xeon).", "r²SCAN single point with independent-particle optics, 2 runs (24 atoms, 192 k-points, spin-polarised): 3.1 min (1 k-point for the optics, 126 empty bands) and 74 min (201 empty bands, k·p interpolation between the k-points) on 16 vCPUs (AMD EPYC).", "Together these used 48 vCPU-hours."]}}